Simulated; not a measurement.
{"formula": "V2I3Br", "space_group": "C2/m", "property": "magnetic ordering temperature, exchange couplings and magnons", "method": {"name": "r²SCAN+U+rVV10 (U = 1 eV on V) fit to collinear orders' energies, with a classical Monte Carlo", "program": "The DFT code and UppASD 6.0.2", "known_error": "On oxides and fluorides with a U it was mostly too low, and came within a quarter of the measured ordering temperature for 7 of 9 in our first test but only 1 of 11 in a second, where it gave 0.1 to 2 times the measured one, and it was far too high for a ferromagnetic iodide."}, "notes": ["These values belong to the calculated collinear order, which may well not be the real one, and another order would have others.", "The couplings are from the energies of collinear orders, with the relaxed crystal held. 15 runs were made, in cells of up to 24 atoms. The k-meshes have 18 to 36 points.", "The Curie–Weiss temperature is much rougher than an ordering temperature, and can have the wrong sign where couplings compete.", "A coupling's neighbours are the number of such pairs that an atom of its first site has, on average.", "The model lacks the coupling between spins two steps apart along a row of neighbours that repeats every 4.03 Å. Where other fits of ours had such a coupling, it made 23 of 149 otherwise stable orders unstable, so a spiral isn't ruled out for the crystal.", "With the same couplings, quantum spins S would have mean-field and Curie–Weiss temperatures (S + 1)/S times as large as these classical ones.", "With a U the couplings and magnons may still be too strong. Classical spins order too low, which can hide that in the temperature.", "An element's sites are numbered as they come in the structure.", "The values leave out spin–orbit coupling.", "The remaining notes are on the crystal's structure and ground state.", "In our tests on five chlorides and bromides, the gap in r²SCAN with a U was up to 1.5 eV too narrow.", "r²SCAN+U+rVV10 can choose the wrong magnetic order, or give one to a crystal that really has none."], "caution": "Some of these results are doubtful; see the notes after them.", "structure": {"cell": {"a": 17.616, "b": 4.032, "c": 13.751, "beta": 129.77}, "sites": [["V", "4i", 0.2484, 0, 0.1286], ["V", "4i", 0.2528, 0, 0.6287], ["I", "4i", 0.1228, 0, 0.1903], ["I", "4i", 0.3719, 0, 0.5523], ["I", "4i", 0.3697, 0, 0.0595], ["Br", "4i", 0.1472, 0, 0.7064]], "relaxed_in": "r²SCAN+U+rVV10 (U = 1 eV on V)", "starting_structure": "a guess, made by putting other elements into another crystal's structure, and relaxing or resizing it with learned potentials"}, "values": {"neel_temperature_K": 20, "mean_field_temperature_K": 50, "curie_weiss_temperature_K": -33, "model_keeps_the_order": true, "magnon_bandwidth_meV": 12, "fastest_magnon_speed_km_per_s": 3.1, "mean_spins_with_what_they_induce_μB": {"V1": 3.0, "V2": 3.0}, "chief_couplings": [{"pair": "V1–V2", "distance_Å": 3.91, "neighbours": 2, "spins": "opposed", "J_meV": -3.63}, {"pair": "V1–V2", "distance_Å": 6.83, "neighbours": 1, "spins": "parallel", "J_meV": -0.52}, {"pair": "V1–V2", "distance_Å": 6.93, "neighbours": 1, "spins": "opposed", "J_meV": -0.46}, {"pair": "V2–V2", "distance_Å": 4.03, "neighbours": 2, "spins": "opposed", "J_meV": -3.01}, {"pair": "V2–V2", "distance_Å": 4.03, "neighbours": 2, "spins": "parallel", "J_meV": -0.93}, {"pair": "V1–V1", "distance_Å": 4.03, "neighbours": 2, "spins": "parallel", "J_meV": 1.39}, {"pair": "V1–V1", "distance_Å": 4.1, "neighbours": 2, "spins": "parallel", "J_meV": 2.18}]}, "ground_state": {"method": "r²SCAN+U+rVV10", "program": "dft", "energy_above_hull_meV_per_atom": 12, "magnetic_order": "antiferromagnetic", "kind_of_order_is_decided_in_this_method": false}, "notes_on_the_results": {"notes": ["They are fitted to E = −Σ J e·e over pairs of unit vectors, so a positive J favours parallel spins. There are 8 couplings, out to 7.0 Å, which take in those of longer bonds. Of the couplings, 1 is too small to tell from none, and taken as none. The fit has no separate term for 3 bonds within that reach, the shortest at 6.91 Å, so their couplings are either missing or taken in by others. The fit misses the energies by 0.06 meV per spin, where those energies span 12 meV per spin.", "All of one atom's couplings add up to: V1 +14.3, V2 +11.3 meV. In such a sum each counts as positive where it favours this order. In the model, parallel spins lie 11 meV per spin above this order, with the structure held.", "In the model this order is stable against every small turn, so no spiral, canting or other order lies lower.", "In one direction its order has next to no stiffness, since its layers or chains are hardly coupled or since couplings cancel, and a lone layer or chain of such spins never quite orders. So the Monte Carlo's figure is only an estimate: the temperature at which the order spreads across the finite sample that was simulated, or across one of its layers. Whether and where the real crystal orders would depend on its anisotropy and on quantum fluctuations, which are left out.", "The magnons are from linear spin-wave theory without anisotropy. The long waves' speed in the slowest direction couldn't be settled.", "The remaining notes are on the crystal's structure and ground state.", "The magnetic order is undecided, since the lowest states are too close to rank with confidence."]}, "run_times": {"this_property": ["r²SCAN+U+rVV10 single point, 11 runs (24 atoms, spin-polarised): from 16 s (20 k-points) to 58 s (18 k-points) on 16 vCPUs (Intel Xeon), summing to 5.6 min.", "r²SCAN+U+rVV10 single point, 4 runs (12 atoms, 36 k-points, spin-polarised): 30 to 41 s each on 4 vCPUs (Intel Xeon), summing to 2.5 min.", "UppASD, classical Heisenberg Monte Carlo temperature scan with the model's ground state and spin waves (8 spins and 32 couplings per cell, supercells of some thousands of spins): 31 s on 16 vCPUs (AMD EPYC).", "Together these used 1.8 vCPU-hours."]}}